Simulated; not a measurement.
{"formula": "TiNbAlC", "space_group": "P-3m1", "property": "Bader charges", "method": {"name": "r²SCAN, with Bader's analysis of the density", "program": "our DFT code", "known_error": "In our tests on over 100 crystals, our DFT code's and VASP's mean charges of an element differed by 0.01 e in the median, and by about 0.3 e at most, in perchlorates, where our DFT code's match a calculation with all the electrons."}, "notes": ["Sites are numbered by element in the order of the structure's list, and are given only where an element's atoms differ by 0.05 e or more.", "A Bader charge is not an oxidation state: in a salt it's usually smaller, and in an alloy it also counts how the atoms share the space.", "Our own script averages the atoms' charges, and gives any maximum of the density on a bond between two like atoms of a non-metal or metalloid to those atoms.", "Electrons between the atoms, as in an electride, count as an atom's unless the density has a maximum there."], "values": {"mean_charges_e": {"Ti": 1.45, "Nb": 1.02, "Al": -0.52, "C": -1.95}, "charges_of_unlike_sites_e": {"C1": -2.07, "C2": -1.83}, "mean_basin_volumes_Å3": {"Ti": 10.1, "Nb": 14.7, "Al": 20.1, "C": 12.0}}, "structure": {"cell": {"a": 3.078, "c": 13.867}, "sites": [["Ti", "2d", "1/3", "2/3", 0.0823], ["Nb", "2d", "1/3", "2/3", 0.4092], ["Al", "2d", "1/3", "2/3", 0.7541], ["C", "1a", 0, 0, 0], ["C", "1b", 0, 0, 0.5]], "relaxed_in": "r²SCAN", "starting_structure": "a calculated one from the Materials Project"}, "ground_state": {"method": "r²SCAN", "program": "our DFT code", "energy_above_hull_meV_per_atom": 21, "magnetic_order": "none"}, "run_times": {"this_property": ["Our DFT code, r²SCAN single point with Bader charges (8 atoms, 972 k-points): 23 s on 4 vCPUs (AMD EPYC)."]}}